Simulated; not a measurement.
{"formula": "Y7Au2Te2", "space_group": "Imm2", "property": "Bader charges", "method": {"name": "r²SCAN, with Bader's analysis of the density", "program": "our DFT code", "known_error": "In our tests on over 100 crystals, our DFT code's and VASP's mean charges of an element differed by 0.01 e in the median, and by about 0.3 e at most, in perchlorates, where our DFT code's match a calculation with all the electrons."}, "notes": ["Sites are numbered by element in the order of the structure's list, and are given only where an element's atoms differ by 0.05 e or more.", "A Bader charge is not an oxidation state: in a salt it's usually smaller, and in an alloy it also counts how the atoms share the space.", "Our own script averages the atoms' charges, and gives any maximum of the density on a bond between two like atoms of a non-metal or metalloid to those atoms.", "Electrons between the atoms, as in an electride, count as an atom's unless the density has a maximum there.", "The values leave out spin–orbit coupling."], "caution": "The crystal's structure or ground state is in some doubt; see the notes after the results.", "structure": {"cell": {"a": 4.055, "b": 15.597, "c": 9.822}, "sites": [["Y", "2a", 0, 0, 0], ["Y", "4d", 0, 0.1252, 0.4125], ["Y", "4d", 0, 0.3153, 0.6195], ["Y", "4d", 0, 0.3588, 0.2611], ["Au", "4d", 0, 0.2383, 0.9223], ["Te", "2a", 0, 0, 0.6627], ["Te", "2b", 0, 0.5, 0.7568]], "relaxed_in": "r²SCAN", "starting_structure": "a calculated one from the Materials Cloud three-dimensional crystals database, as copied in the data set Massive Atomic Diversity"}, "values": {"mean_charges_e": {"Y": 1.34, "Au": -2.94, "Te": -1.74}, "charges_of_unlike_sites_e": {"Y1": 1.07, "Y2": 1.44, "Y3": 1.35, "Y4": 1.36, "Te1": -1.7, "Te2": -1.78}, "mean_basin_volumes_Å3": {"Y": 20.6, "Au": 41.8, "Te": 41.2}}, "ground_state": {"method": "r²SCAN", "program": "our DFT code", "energy_above_hull_meV_per_atom": 0, "magnetic_order": "ferromagnetic"}, "notes_on_the_results": {"notes": ["The remaining notes are on the crystal's structure and ground state.", "Learned potentials relaxed some other structures of this formula and put them higher, and DFT didn't calculate them, so one may still be lower.", "DFT often gives a metal weak moments that the real one lacks, so this one's may not be real."]}, "run_times": {"this_property": ["Our DFT code, r²SCAN single point with Bader charges (11 atoms, 288 k-points, spin-polarised): 68 s on 16 vCPUs (AMD EPYC)."]}}